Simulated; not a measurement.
{"formula": "CsOH", "space_group": "Cmc2_1", "property": "relaxed structure and ground state", "method": {"name": "LDA", "program": "dft", "in_general": "The crystal is relaxed with density functional theory in a plane-wave PAW code, using LDA, the local density approximation, with spin. DFT starts from a learned potential's guess (PET-MAD or PET-OMat) where that lies near the starting structure, and from the starting structure too where the guess goes far. A few collinear magnetic orders are tried wherever a moment survives, and the relaxation keeps the starting symmetry unless such an order lowers it. All this is at 0 K, for perfectly ordered crystals, without zero-point energy, spin–orbit coupling, a Hubbard U or long-range dispersion forces.", "caveats": ["Its PAW files were made for PBE, and in tests two programs' LDA formation energies typically differed by 0.01 eV per atom, and by 0.02 in oxides.", "At room temperature it is in Cmcm, with each H in one of two places at random. This is an ordered model of it."]}, "values": {"volume_Å3_per_atom": 16.19, "density_g_per_cm3": 5.12, "formation_energy_eV_per_atom": -1.562, "band_gap_eV": 3.69, "least_direct_gap_eV": 3.74, "magnetic_order": "none"}, "structure": {"cell": {"a": 4.216, "b": 10.83, "c": 4.256}, "sites": [["Cs", "4a", 0, 0.1405, 0], ["O", "4a", 0, 0.4176, 0.0291], ["H", "4a", 0, 0.4758, 0.8459]], "relaxed_in": "LDA", "starting_structure": "a calculated one from the Materials Project", "before_relaxation": {"space_group": "Cmc2_1", "cell": {"a": 4.322, "b": 11.383, "c": 4.504}, "sites": [["Cs", "4a", 0, 0.1384, 0], ["O", "4a", 0, 0.4083, 0.0287], ["H", "4a", 0, 0.467, 0.8709]]}}, "notes_on_the_results": {"notes": ["Relaxed CsOH: space group Cmc2_1, 6 atoms in the primitive cell, 16.19 Å³ per atom, 5.12 g/cm³", "Neighbours: Cs has 7 O at 2.98 to 3.21 Å. O has 1 H at 1.00 Å and 7 Cs at 2.98 to 3.21 Å. H has 1 O at 1.00 Å, and faces 1 O at 1.78 Å (O–H···O 178°). The shortest Cs–Cs distance is 3.71 Å.", "Formation energy: −1.562 eV per atom, from bcc Cs (space group Im-3m), O₂ molecules and H₂ molecules.", "Magnetism: no moments survive from a start with parallel spins.", "Band gap (LDA): 3.69 eV, indirect, from a point near k = (0.5, 0.5, 0.45) to the zone-boundary point k = (0, 1, 0). The least direct gap is 3.74 eV, at Γ. Here k is in the reciprocal axes of the conventional cell."]}, "run_times": {"this_calculation": ["LDA single point, 2 runs (6 atoms): 7 s (100 k-points, spin-polarised) and 8 s (420 k-points) on 4 vCPUs (Intel Xeon).", "LDA relaxation (6 atoms, 100 k-points, 8 steps): 11 s on 4 vCPUs (Intel Xeon).", "LDA single point with band energies, 3 runs (6 atoms, 120 k-points): from 5 s (bands at 22 k-points) to 9 s (bands at 128 k-points) on 4 vCPUs (Intel Xeon), summing to 19 s.", "Together these used 3.0 vCPU-minutes."]}}